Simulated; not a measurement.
{"formula": "BaIr4Se8", "space_group": "C2/m", "property": "relaxed structure and formation energy", "method": {"name": "r²SCAN", "program": "dft", "known_error": "On compounds other than oxides and halides in our tests, it missed measured formation enthalpies by 0.06 eV per atom and volumes by 1.6% on average. Its competing phases and elements may have used one too. Put on one zero, their energies agreed within 0.13 meV per atom in nine of ten, but about one magnetic run in fifty ended in another state."}, "notes": ["A learned potential took the relaxation's first steps, and DFT finished it. No distortion of lower symmetry was looked for, except any that an order of spins or orbitals brings, so the crystal may be unstable against one.", "The values with spin–orbit coupling rest on a further run, with no atom moved. All the others leave it out.", "The hull is built from a list of measured and predicted phases of these elements, in the same method. Most of those were relaxed by a learned potential and then loosely by DFT, which in a few left the potential's cell as it was.", "In our tests the cohesive energies of 22 transition metals missed by 0.4 eV per atom on average, and a compound carries its elements' errors in proportion.", "A label such as Ir1 counts that element's sites, in the structure's order.", "The formation energy is relative to bcc Ba, fcc Ir and trigonal Se.", "Our list of phases has no other structure of this formula, so none was compared."], "structure": {"cell": {"a": 16.099, "b": 3.817, "c": 11.593, "beta": 128.46}, "sites": [["Ba", "2a", 0, 0, 0], ["Ir", "4i", 0.1333, 0, 0.4651], ["Ir", "4i", 0.3343, 0, 0.1792], ["Se", "4i", 0.0477, 0, 0.7639], ["Se", "4i", 0.2966, 0, 0.932], ["Se", "4i", 0.3341, 0, 0.6503], ["Se", "4i", 0.3936, 0, 0.4283]], "relaxed_in": "r²SCAN", "before_relaxation": {"source": "a calculated one from the Alexandria database", "space_group": "C2/m", "cell": {"a": 16.169, "b": 3.864, "c": 11.677, "beta": 128.53}, "sites": [["Ba", "2a", 0, 0, 0], ["Ir", "4i", 0.1332, 0, 0.465], ["Ir", "4i", 0.3333, 0, 0.1791], ["Se", "4i", 0.0489, 0, 0.7644], ["Se", "4i", 0.2969, 0, 0.9329], ["Se", "4i", 0.3344, 0, 0.6492], ["Se", "4i", 0.3932, 0, 0.4286]]}}, "values": {"formation_energy_eV_per_atom": -0.707, "energy_above_hull_meV_per_atom": 0, "cohesive_energy_eV_per_atom": 4.61, "band_gap_eV": 1.01, "gap_is_direct": false, "least_direct_gap_eV": 1.14, "density_g_per_cm3": 9.16, "volume_Å3_per_atom": 21.46, "magnetic_order": "none", "formation_energy_with_spin_orbit_eV_per_atom": -0.701, "band_gap_with_spin_orbit_eV": 0.99, "least_direct_gap_with_spin_orbit_eV": 1.12, "dimensions_of_bonding": 3, "is_polar": false, "nearest_neighbours_Å": {"Ir–Se": 2.41, "Ba–Se": 3.27}, "neighbours": {"Ba": "10 Se (2 at 3.27, 4 at 3.43 and 4 at 3.71 Å)", "Ir1 and Ir2": "6 Se at 2.41 to 2.57 Å [IrSe₆ octahedron, angles 79 to 102°]", "Se1": "3 Ir (1 at 2.43 and 2 at 2.48 Å) and 1 Ba at 3.27 Å", "Se2": "3 Ir (2 at 2.52 and 1 at 2.53 Å) and 2 Ba at 3.43 Å", "Se3": "3 Ir (1 at 2.54 and 2 at 2.57 Å) and 2 Ba at 3.71 Å", "Se4": "3 Ir (1 at 2.41 and 2 at 2.45 Å) and 1 Se at 2.72 Å"}, "shortest_distances_of_other_pairs_Å": {"Ir–Ir": 3.77, "Ba–Ba": 3.82}, "lowest_mixture_of_other_formulas": [{"formula": "IrSe2", "space_group": "Pnma", "share_of_atoms": 0.808, "formation_energy_eV_per_atom": -0.416, "structure_is_from": "the Materials Project"}, {"formula": "BaSe", "space_group": "Fm-3m", "share_of_atoms": 0.154, "formation_energy_eV_per_atom": -2.389, "structure_is_from": "the Materials Project"}, {"formula": "Ir", "share_of_atoms": 0.038}], "energy_above_that_mixture_meV_per_atom": -3}, "notes_on_the_results": {"notes": ["Through its 10 Se, Ba shares faces with 2 Ba and 2 Ir, edges with 6 Ir, and corners with 12 Ir. Through its 6 Se, Ir1 shares a face with 1 Ba, edges with 4 Ir, and corners with 4 Ba and 4 Ir (Ir–Se–Ir 119 to 123°). Through its 6 Se, Ir2 shares edges with 3 Ba and 4 Ir, and corners with 2 Ba and 4 Ir (Ir–Se–Ir 119 to 123°).", "The relaxed crystal is itself among the listed phases, one from Alexandria.", "No moments survive from a start with parallel spins.", "The band gap is indirect, from a point near k = (0.67, 0, −0.01) to a point near k = (0.01, 0.38, 0.5). The least direct gap lies at a point near k = (0.64, 0.02, −0.06). Here k is in the reciprocal axes of the conventional cell.", "At its size, the gap in r²SCAN is typically 20 to 40% too narrow, by our tests, and can be under half the real one."]}, "run_times": {"relaxation_and_ground_state": ["The learned potential PET-MAD, first guess at the structure, which DFT may not use (13 atoms): 9 s on 4 vCPUs (Intel Xeon).", "r²SCAN single point, 3 runs (13 atoms): from 9 s (24 k-points) to 29 s (144 k-points) on 4 vCPUs (AMD EPYC), summing to 60 s.", "r²SCAN relaxation (13 atoms, 40 k-points, 7 steps): 15 s on 16 vCPUs (AMD EPYC).", "r²SCAN single point with band energies (13 atoms, 40 k-points, bands at 91 k-points): 16 s on 16 vCPUs (AMD EPYC).", "r²SCAN single point with band energies, 2 runs (13 atoms, 40 k-points): 18 s (bands at 35 k-points) and 18 s (bands at 25 k-points) on 4 vCPUs (AMD EPYC).", "r²SCAN+SOC single point with band energies (13 atoms, 24 k-points, bands at 14 k-points): 14 s on 16 vCPUs (AMD EPYC).", "Together these used 19 vCPU-minutes."]}}